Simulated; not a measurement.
{"series": "Ions by the loss of O from TaO(NH2)ₙ, in the gas", "what_changes": "the number of NH2 ligands, n", "about": "These values are gathered from the members' own records, and the series may have further members that aren't given here. A pair of members is compared in the methods that have both. The methods disagree on it if two put it in opposite orders, each by more than any stated margin, and it's otherwise too close to tell if one is within that margin. Signs are counted likewise. A percentage is null where the mean size is within the margin. Agreement between methods doesn't show that they're right.", "quantities": [{"quantity": "the threshold at 0 K of dissociative attachment, with the electron on what is lost, in eV", "methods_and_checks": ["A threshold is the least energy that an electron has to bring for the parts at rest, with no barrier or resonance calculated, and a negative one means that the step gives out energy. Single points in PySCF, in a triple-zeta basis with diffuse functions (quadruple zeta for CCSD(T)), on ωB97X-D3(BJ) structures, with a shared spin–orbit shift and, unless the value is vertical, zero-point energy. A member may never have been made. Each ion has the lowest form that any start reached. Other isomers weren't searched for, and may lie lower. Thresholds of attachment aren't checked against measurements."], "members": [{"member": "e⁻ + TaO → Ta + O⁻", "note": "ωB97M-V is 0.38 eV from CCSD(T) for this value, so the main value is unsure. The spin–orbit shift, which is only rough for a transition metal's ions, is 0.18 eV for this value. Its own record has more doubts.", "ωB97M-V": 6.21, "PBE0-D3(BJ)": 6.39, "r²SCAN-D4": 6.66, "B2GP-PLYP-D3(BJ)": 6.68, "CCSD(T)": 6.59}, {"member": "e⁻ + TaO(NH2) → Ta(NH2) + O⁻", "note": "In ωB97M-V, TaO(NH2) is a mixture of spins (⟨S²⟩ is 0.21, against 0.00 for a pure singlet), and no energy is corrected for that. In the reference determinant of B2GP-PLYP-D3(BJ), Ta(NH2) is a mixture of spins (⟨S²⟩ is 2.20, against 2.00 for a pure triplet), which makes B2GP-PLYP-D3(BJ) less sure.", "ωB97M-V": 6.39, "PBE0-D3(BJ)": 6.54, "r²SCAN-D4": 6.66, "B2GP-PLYP-D3(BJ)": 6.77, "CCSD(T)": 6.74}, {"member": "e⁻ + TaO(NH2)2 → Ta(NH2)2 + O⁻", "ωB97M-V": 6.62, "PBE0-D3(BJ)": 6.83, "r²SCAN-D4": 7.01, "B2GP-PLYP-D3(BJ)": 6.99, "CCSD(T)": 6.86}, {"member": "e⁻ + TaO(NH2)3 → Ta(NH2)3 + O⁻", "ωB97M-V": 6.82, "PBE0-D3(BJ)": 6.97, "r²SCAN-D4": 7.16, "B2GP-PLYP-D3(BJ)": 7.15, "CCSD(T)": 6.99}], "agreement": {"margin": 0.05, "all methods": {"on_each_member's_sign": {"agree": 4, "disagree": 0}, "on_each_pair's_order": {"agree": 5, "disagree": 0, "too_close_to_tell": 1}}, "PBE0-D3(BJ) against ωB97M-V": {"on_each_member's_sign": {"agree": 4, "disagree": 0}, "on_each_pair's_order": {"agree": 6, "disagree": 0}, "mean_difference": 0.172, "mean_absolute_difference_as_percent_of_the_mean_size": 2.6, "mean_absolute_difference_in_changes_between_members_as_percent_of_their_mean_size": 10.2}, "r²SCAN-D4 against ωB97M-V": {"on_each_member's_sign": {"agree": 4, "disagree": 0}, "on_each_pair's_order": {"agree": 5, "disagree": 0, "too_close_to_tell": 1}, "mean_difference": 0.363, "mean_absolute_difference_as_percent_of_the_mean_size": 5.6, "mean_absolute_difference_in_changes_between_members_as_percent_of_their_mean_size": 28.6}, "B2GP-PLYP-D3(BJ) against ωB97M-V": {"on_each_member's_sign": {"agree": 4, "disagree": 0}, "on_each_pair's_order": {"agree": 6, "disagree": 0}, "mean_difference": 0.387, "mean_absolute_difference_as_percent_of_the_mean_size": 6.0, "mean_absolute_difference_in_changes_between_members_as_percent_of_their_mean_size": 20.9}, "CCSD(T) against ωB97M-V": {"on_each_member's_sign": {"agree": 4, "disagree": 0}, "on_each_pair's_order": {"agree": 6, "disagree": 0}, "mean_difference": 0.285, "mean_absolute_difference_as_percent_of_the_mean_size": 4.4, "mean_absolute_difference_in_changes_between_members_as_percent_of_their_mean_size": 35.9}}}, {"quantity": "the threshold at 0 K of dissociative ionisation, in eV", "methods_and_checks": ["A threshold is the least energy that an electron has to bring for the parts at rest, with no barrier or resonance calculated, and a negative one means that the step gives out energy. Single points in PySCF, in a triple-zeta basis with diffuse functions (quadruple zeta for CCSD(T)), on ωB97X-D3(BJ) structures, with a shared spin–orbit shift and, unless the value is vertical, zero-point energy. A member may never have been made. Each ion has the lowest form that any start reached. Other isomers weren't searched for, and may lie lower. The check that follows covers only the members that are marked as within it. On 16 measured thresholds of dissociative ionisation (of halomethanes, three hydrides and three carbonyls), ωB97M-V is off by a mean of 0.25 eV (2.1%), which passes the limit of 3% that was set beforehand, as do its trends."], "members": [{"member": "e⁻ + TaO → Ta⁺ + O + 2 e⁻", "note": "CCSD(T) is unsure, since its triples move it by 0.81 eV for this value. One determinant may give only part of the spin–orbit lowering of the free Ta⁺, so thresholds that produce it may be too high.", "ωB97M-V": 15.39, "PBE0-D3(BJ)": 15.16, "r²SCAN-D4": 15.4, "B2GP-PLYP-D3(BJ)": 15.67, "CCSD(T)": 15.62}, {"member": "e⁻ + TaO(NH2) → Ta(NH2)⁺ + O + 2 e⁻", "note": "CCSD(T) is unsure, since its triples move it by 0.71 eV for this value. In ωB97M-V, TaO(NH2) is a mixture of spins (⟨S²⟩ is 0.21, against 0.00 for a pure singlet), and no energy is corrected for that. Its own record has more doubts.", "ωB97M-V": 14.86, "PBE0-D3(BJ)": 14.66, "r²SCAN-D4": 14.93, "B2GP-PLYP-D3(BJ)": 15.03, "CCSD(T)": 15.13}, {"member": "e⁻ + TaO(NH2)2 → Ta(NH2)2⁺ + O + 2 e⁻", "note": "The singlet of Ta(NH2)2⁺ lies too close to its triplet to be sure of its spin.", "ωB97M-V": 14.59, "PBE0-D3(BJ)": 14.43, "r²SCAN-D4": 14.71, "B2GP-PLYP-D3(BJ)": 14.76, "CCSD(T)": 14.77}, {"member": "e⁻ + TaO(NH2)3 → Ta(NH2)3⁺ + O + 2 e⁻", "ωB97M-V": 13.93, "PBE0-D3(BJ)": 13.77, "r²SCAN-D4": 13.98, "B2GP-PLYP-D3(BJ)": 14.1, "CCSD(T)": 14.07}], "agreement": {"margin": 0.05, "all methods": {"on_each_member's_sign": {"agree": 4, "disagree": 0}, "on_each_pair's_order": {"agree": 6, "disagree": 0}}, "PBE0-D3(BJ) against ωB97M-V": {"on_each_member's_sign": {"agree": 4, "disagree": 0}, "on_each_pair's_order": {"agree": 6, "disagree": 0}, "mean_difference": -0.188, "mean_absolute_difference_as_percent_of_the_mean_size": 1.3, "mean_absolute_difference_in_changes_between_members_as_percent_of_their_mean_size": 5.4}, "r²SCAN-D4 against ωB97M-V": {"on_each_member's_sign": {"agree": 4, "disagree": 0}, "on_each_pair's_order": {"agree": 6, "disagree": 0}, "mean_difference": 0.0625, "mean_absolute_difference_as_percent_of_the_mean_size": 0.4, "mean_absolute_difference_in_changes_between_members_as_percent_of_their_mean_size": 7.5}, "B2GP-PLYP-D3(BJ) against ωB97M-V": {"on_each_member's_sign": {"agree": 4, "disagree": 0}, "on_each_pair's_order": {"agree": 6, "disagree": 0}, "mean_difference": 0.197, "mean_absolute_difference_as_percent_of_the_mean_size": 1.3, "mean_absolute_difference_in_changes_between_members_as_percent_of_their_mean_size": 7.1}, "CCSD(T) against ωB97M-V": {"on_each_member's_sign": {"agree": 4, "disagree": 0}, "on_each_pair's_order": {"agree": 6, "disagree": 0}, "mean_difference": 0.205, "mean_absolute_difference_as_percent_of_the_mean_size": 1.4, "mean_absolute_difference_in_changes_between_members_as_percent_of_their_mean_size": 9.5}}}, {"quantity": "the threshold at 0 K of dissociative attachment, with the electron on what remains, in eV", "methods_and_checks": ["A threshold is the least energy that an electron has to bring for the parts at rest, with no barrier or resonance calculated, and a negative one means that the step gives out energy. Single points in PySCF, in a triple-zeta basis with diffuse functions (quadruple zeta for CCSD(T)), on ωB97X-D3(BJ) structures, with a shared spin–orbit shift and, unless the value is vertical, zero-point energy. A member may never have been made. Each ion has the lowest form that any start reached. Other isomers weren't searched for, and may lie lower. Thresholds of attachment aren't checked against measurements."], "members": [{"member": "e⁻ + TaO → Ta⁻ + O", "note": "The spin–orbit shift, which is only rough for a transition metal's ions, is 0.13 eV for this value. One determinant may give only part of the spin–orbit lowering of the free Ta⁻, so thresholds that produce it may be too high.", "ωB97M-V": 7.9, "PBE0-D3(BJ)": 7.62, "r²SCAN-D4": 7.93, "B2GP-PLYP-D3(BJ)": 8.26, "CCSD(T)": 8.01}, {"member": "e⁻ + TaO(NH2) → Ta(NH2)⁻ + O", "note": "In ωB97M-V, TaO(NH2) is a mixture of spins (⟨S²⟩ is 0.21, against 0.00 for a pure singlet), and no energy is corrected for that.", "ωB97M-V": 7.7, "PBE0-D3(BJ)": 7.62, "r²SCAN-D4": 7.93, "B2GP-PLYP-D3(BJ)": 8.01, "CCSD(T)": 7.83}, {"member": "e⁻ + TaO(NH2)2 → Ta(NH2)2⁻ + O", "note": "In the reference determinant of B2GP-PLYP-D3(BJ), Ta(NH2)2⁻ is a mixture of spins (⟨S²⟩ is 2.30, against 2.00 for a pure triplet), which makes B2GP-PLYP-D3(BJ) less sure.", "ωB97M-V": 7.87, "PBE0-D3(BJ)": 7.93, "r²SCAN-D4": 8.34, "B2GP-PLYP-D3(BJ)": 8.21, "CCSD(T)": 7.93}, {"member": "e⁻ + TaO(NH2)3 → Ta(NH2)3⁻ + O", "note": "In the reference determinant of CCSD(T), Ta(NH2)3⁻ is a mixture of spins (⟨S²⟩ is 1.12, against 0.75 for a pure doublet), which makes CCSD(T) and B2GP-PLYP-D3(BJ) less sure.", "ωB97M-V": 8.4, "PBE0-D3(BJ)": 8.3, "r²SCAN-D4": 8.6, "B2GP-PLYP-D3(BJ)": 8.72, "CCSD(T)": 8.33}], "agreement": {"margin": 0.05, "all methods": {"on_each_member's_sign": {"agree": 4, "disagree": 0}, "on_each_pair's_order": {"agree": 4, "disagree": 1, "too_close_to_tell": 1}}, "PBE0-D3(BJ) against ωB97M-V": {"on_each_member's_sign": {"agree": 4, "disagree": 0}, "on_each_pair's_order": {"agree": 4, "disagree": 0, "too_close_to_tell": 2}, "mean_difference": -0.1, "mean_absolute_difference_as_percent_of_the_mean_size": 1.6, "mean_absolute_difference_in_changes_between_members_as_percent_of_their_mean_size": 48.8}, "r²SCAN-D4 against ωB97M-V": {"on_each_member's_sign": {"agree": 4, "disagree": 0}, "on_each_pair's_order": {"agree": 4, "disagree": 0, "too_close_to_tell": 2}, "mean_difference": 0.232, "mean_absolute_difference_as_percent_of_the_mean_size": 2.9, "mean_absolute_difference_in_changes_between_members_as_percent_of_their_mean_size": 63.4}, "B2GP-PLYP-D3(BJ) against ωB97M-V": {"on_each_member's_sign": {"agree": 4, "disagree": 0}, "on_each_pair's_order": {"agree": 5, "disagree": 0, "too_close_to_tell": 1}, "mean_difference": 0.333, "mean_absolute_difference_as_percent_of_the_mean_size": 4.2, "mean_absolute_difference_in_changes_between_members_as_percent_of_their_mean_size": 8.0}, "CCSD(T) against ωB97M-V": {"on_each_member's_sign": {"agree": 4, "disagree": 0}, "on_each_pair's_order": {"agree": 5, "disagree": 0, "too_close_to_tell": 1}, "mean_difference": 0.0575, "mean_absolute_difference_as_percent_of_the_mean_size": 1.2, "mean_absolute_difference_in_changes_between_members_as_percent_of_their_mean_size": 30.5}}}]}